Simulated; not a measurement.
{"formula": "K3Tl2S4", "space_group": "C2/c", "property": "Bader charges", "method": {"name": "r²SCAN+rVV10, with Bader's analysis of the density", "program": "our DFT code", "known_error": "In our tests on over 100 crystals, our DFT code's and VASP's mean charges of an element differed by 0.01 e in the median, and by about 0.3 e at most, in perchlorates, where our DFT code's match a calculation with all the electrons."}, "notes": ["Sites are numbered by element in the order of the structure's list, and are given only where an element's atoms differ by 0.05 e or more.", "A Bader charge is not an oxidation state: in a salt it's usually smaller, and in an alloy it also counts how the atoms share the space.", "Our own script averages the atoms' charges, and gives any maximum of the density on a bond between two like atoms of a non-metal or metalloid to those atoms.", "Electrons between the atoms, as in an electride, count as an atom's unless the density has a maximum there.", "The values leave out spin–orbit coupling."], "caution": "The crystal's structure or ground state is in some doubt; see the notes after the results.", "structure": {"cell": {"a": 13.528, "b": 10.905, "c": 7.399, "beta": 90.6}, "sites": [["K", "4e", 0, 0.1093, 0.25], ["K", "8f", 0.1179, 0.3701, -0.04], ["Tl", "8f", 0.1956, 0.124, 0.6], ["S", "8f", 0.1155, 0.3304, 0.4685], ["S", "8f", 0.1542, 0.0816, 0.9385]], "relaxed_in": "r²SCAN+rVV10", "starting_structure": "a calculated one from the Alexandria database"}, "values": {"mean_charges_e": {"K": 0.82, "Tl": 0.76, "S": -0.99}, "charges_of_unlike_sites_e": {"S1": -1.02, "S2": -0.97}, "mean_basin_volumes_Å3": {"K": 22.5, "Tl": 26.7, "S": 37.8}}, "ground_state": {"method": "r²SCAN+rVV10", "program": "our DFT code", "energy_above_hull_meV_per_atom": 68, "magnetic_order": "none"}, "notes_on_the_results": {"notes": ["The remaining notes are on the crystal's structure and ground state.", "The crystal's relaxation moved far from the starting structure."]}, "run_times": {"this_property": ["Our DFT code, r²SCAN+rVV10 single point with Bader charges (18 atoms, 180 k-points): 29 s on 16 vCPUs (Intel Xeon)."]}}